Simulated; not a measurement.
{"formula": "Sc3FeSn3", "space_group": "C2/m", "property": "altermagnetism and spin splitting", "method": {"name": "r²SCAN", "program": "dft", "known_error": "Its classing of a given order agreed with a second analysis for all 137 antiferromagnets in our tests, so it is as sure as the calculated order and structure."}, "notes": ["These values belong to the calculated collinear order, which may well not be the real one, and another order would have others.", "In the calculated order, spins are opposed in all of the Fe–Fe pairs at 3.35 Å and in none at 4.28 Å. The real crystal's pattern can be another.", "The values leave out spin–orbit coupling.", "The remaining notes are on the crystal's structure and ground state.", "r²SCAN puts the magnetic metals Cr, Fe and Co too low in energy beside many of their compounds, so one that has been made can seem unstable, most of all where that element is among its competing phases.", "r²SCAN can give a metal moments that are too large, or that the real one lacks, and can choose the wrong order."], "caution": "The crystal's structure or ground state is in some doubt; see the notes after the results.", "structure": {"cell": {"a": 10.774, "b": 4.285, "c": 14.131, "beta": 108.95}, "sites": [["Sc", "4i", 0.0396, 0, 0.3865], ["Sc", "4i", 0.087, 0, 0.9177], ["Sc", "4i", 0.2379, 0, 0.2248], ["Fe", "4i", 0.2721, 0, 0.595], ["Sn", "4i", 0.3619, 0, 0.4429], ["Sn", "4i", 0.3606, 0, 0.927], ["Sn", "4i", 0.4725, 0, 0.762]], "relaxed_in": "r²SCAN", "starting_structure": "a guess, made by putting other elements into a known structure and scaling its cell"}, "values": {"is_altermagnet": false, "largest_spin_moment_within_a_sphere_μB": 2.53}, "ground_state": {"method": "r²SCAN", "program": "dft", "energy_above_hull_meV_per_atom": 109, "magnetic_order": "antiferromagnetic", "kind_of_order_is_decided_in_this_method": false}, "notes_on_the_results": {"notes": ["It isn't an altermagnet, since an inversion takes one spin's atoms to the other's, which makes the two spins' bands the same at every k-point. None of the orders that were searched is one.", "The remaining notes are on the crystal's structure and ground state.", "The magnetic order is undecided, since the lowest states are too close to rank with confidence."]}}